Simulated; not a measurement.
{"fragment": "PhEt", "formula": "C8H10", "covered_by": "O*, 9 in the cell, or 8.0 a nm²", "abbreviations": {"PhEt": "ethylbenzene, C8H10"}, "face": "Mo(110)", "about": "Part of a network of reactions for the thermal atomic layer deposition of Mo on itself. The slab was cut from the crystal at rev-vdW-DF2's lattice (a = 3.149 Å), and is 6.7 Å thick, with its lowest 50% of atoms held. In rev-vdW-DF2's tests of this slab with Cl, CO and an adatom, a finer k-mesh than the energies' moved an energy of adsorption by up to 0.03 eV (1.5%), a wider cell (where the site was the same) by 0.02 eV (0.8%), and more held layers by 0.02 eV (0.9%), where the percentages are of those energies' mean size. ", "method": "Plane-wave PAW DFT in our DFT code. rev-vdW-DF2 made the structures and vibrations, from starts that learned potentials proposed, and r²SCAN+rVV10, optB88-vdW and RPBE are single points on those structures. optB88-vdW is close kin to rev-vdW-DF2, so their agreement shows little. RPBE has no dispersion, so it binds large fragments too weakly, to the slab and to each other. A star marks what is adsorbed. Energies are electronic, with no zero-point energy unless they say so. PET-MAD ran with D3 dispersion. The slab is Mo64, with its lowest 32 atoms held, in a cell of 1.12 nm² by 25 Å, with a dipole correction. Its k-mesh is 2×2 shifted for structures and 3×3 for energies, which are extrapolated from a Gaussian smearing of 0.2 eV. Each energy had a search for lower electronic states. rev-vdW-DF2's also tested for a magnet, and the other methods have spin only where it found one. In a bond or a structure the slab's atoms are marked (s) and the layer's (l), and z is from the slab's highest atom under the layer alone. Atoms count as bonded within 1.22 times the sum of their covalent radii plus 0.1 Å, and hollows of different stacking aren't told apart. Wavenumbers are with the slab held still, so by the reduced mass the stretch of a bond to one of its atoms is too low, by up to about half where that atom is much the lighter. The layer is held still too, so the stretch of a heavy atom's bond to one of its light atoms can be several times too low. The layer's copies are spectators, and whatever the equation names is added to them. Every structure has that same count, which stay whole on the slab but are arranged anew, and its energy is taken against the layer alone, as its own search arranged it, which needn't be the lowest way. What is added can squeeze the spectators into the rest of a small cell, which can cost more than on a wide face at this coverage. Only a metal atom that is added, bare or in a complex, may bond to spectators, and not if one of its ligands is their like. Any other bond to one counts as another species, and so as another step. Whether such a layer would form, or last at a process's temperature, isn't tested here.", "the_layer_alone_in_rev-vdW-DF2": {"copies_by_their_bonds": {"O to 3 Mo": 9}}, "known_errors": ["Against 9 binding energies of H, O and small molecules on Ru, Rh and Ir, derived from measurements, the mean absolute error was 0.33 eV (29% of the mean size) in rev-vdW-DF2, 0.49 (43%) in r²SCAN+rVV10, 0.33 (29%) in optB88-vdW and 0.29 (25%) in RPBE. In rev-vdW-DF2, all of them were too strong. RPBE's error is mostly that of NH₃ and two alkanes, which it binds too weakly or not at all. In rev-vdW-DF2, 7 differences between them of over 0.2 eV (0.61 on average) were 25% off, and 100% had the right sign. So rev-vdW-DF2 missed our pass mark (0.2 eV and 25%, with differences under 50% off and 85% right in sign). Trends between faces are barely tested. No measured case had a halogen, a precursor or a large ligand, or was on Mo or a compound.", "That check is of clean faces. Among spectators only two values were checked, water's binding among O on Ru and CO's barrier to burning among O on Rh (with 0.44 of a layer, against the measured 0.5), and the mean absolute error was 0.18 eV (20% of the mean size) in rev-vdW-DF2, 0.33 (37%) in r²SCAN+rVV10, 0.18 (21%) in optB88-vdW and 0.27 (30%) in RPBE. These are too few for a pass.", "A lower arrangement may exist. A fragment that is no step's reactant has seldom had such a start.", "Of 161 random states and tops on covered faces, a search twice as long from another seed found one lower by over 0.1 eV for 29 (18%), by 1.12 eV at most, and only a higher one for 25. It found one for 1 of the 2 that had none.", "In 14 random cases with no spin in the narrower cells, VASP's r²SCAN+rVV10 gave the saddles' heights over their two ends within 0.008 eV of this program's on average (1.0% of their mean size), and 0.04 eV at worst."], "search": "The learned potential PET-MAD relaxed 56 starts, and then 32 changes to the lowest. Some were set aside, as it broke up (2 starts). Another learned potential relaxed the lowest again. DFT relaxed 5 of the proposed structures.", "reaction": "PhEt(g) → PhEt*", "its_energy_eV": {"covered": {"rev-vdW-DF2": -2.13, "r²SCAN+rVV10": -2.41, "optB88-vdW": -1.95, "RPBE": 0.01, "range": "2.42 eV, 149% of their mean size (0.46 eV without RPBE)", "signs": "too near zero to tell"}, "clean": {"rev-vdW-DF2": -2.65, "r²SCAN+rVV10": -2.95, "optB88-vdW": -2.48, "RPBE": -0.8}}, "rise_from_the_clean_face_eV": {"rev-vdW-DF2": 0.52, "r²SCAN+rVV10": 0.54, "optB88-vdW": 0.53, "RPBE": 0.81, "range": "0.29 eV, 48% of their mean size (0.02 eV without RPBE)", "signs": "agree"}, "in_rev-vdW-DF2": {"bonded": "C to 1 Mo (×4); C to 2 Mo (×2)", "bonded_on_the_clean_face": "C to 1 Mo (×3); C to 3 Mo; C to 2 Mo (×2)", "bonds_to_the_slab_Å": {"C8–Mo(s)": [2.26], "C9–Mo(s)": [2.54, 2.62], "C11–Mo(s)": [2.28], "C13–Mo(s)": [2.59], "C15–Mo(s)": [2.21], "C17–Mo(s)": [2.59, 2.61]}, "own_bonds_Å": {"C1–C5": 1.54, "C5–C8": 1.52, "C8–C9": 1.46, "C9–C11": 1.46, "C11–C13": 1.42, "C13–C15": 1.45, "C8–C17": 1.43, "C15–C17": 1.45}, "bader_charge_e": -0.6, "bader_charges_e": {"C1": 0.03, "C5": 0.06, "C8": -0.15, "C9": -0.23, "C11": -0.17, "C13": -0.15, "C15": -0.2, "C17": -0.18}, "work_function_eV": {"the_layer_alone": 5.43, "with_it": 4.68}, "wavenumbers_cm-1": "68 79 103 135 158 196 206 242 257 310 358 465 482 524 545 646 710 726 748 778 859 897 906 917 940 964 991 1027 1052 1085 1112 1130 1223 1264 1296 1311 1336 1355 1367 1388 1424 1430 1444 1449 2937 2944 2986 3012 3017 3028 3041 3051 3065 3079", "to_the_nearest_spectators_Å": ["H10–O(l) 2.31", "H18–O(l) 2.42", "H14–O(l) 2.52"], "structure_Å": "C1 0.00 0.00 4.48; H2 0.78 -0.73 4.76; H3 -0.98 -0.43 4.74; H4 0.14 0.90 5.10; C5 0.07 0.35 2.99; H6 1.06 0.80 2.76; H7 -0.69 1.10 2.75; C8 -0.12 -0.89 2.13; C9 -1.45 -1.45 1.94; H10 -2.27 -0.82 2.31; C11 -1.69 -2.88 2.08; H12 -2.64 -3.22 2.49; C13 -0.58 -3.76 2.04; H14 -0.72 -4.80 2.35; C15 0.78 -3.25 2.03; H16 1.57 -3.87 2.47; C17 0.97 -1.81 2.02; H18 1.96 -1.45 2.32; Mo(s) -0.02 -0.67 -0.11; Mo(s) -2.78 -0.58 -0.05; Mo(s) -1.81 -3.20 -0.17; Mo(s) 0.89 -3.19 -0.17; O(l) -2.38 1.11 1.05; O(l) 3.97 -1.45 0.98; O(l) 0.27 -6.67 0.98"}, "run_times": ["a search for a fragment's layers with the learned potential PET-MAD (89 atoms): 1,288 s on 16 vCPUs (AMD EPYC).", "anneals by molecular dynamics, and relaxations with a learned potential, and not DFT (73 atoms): 126 s on one shared H100.", "relaxations with a learned potential, and not DFT, 2 runs (73 to 91 atoms): 1 to 2 s each on one shared H100.", "rev-vdW-DF2 relaxation of a slab in our DFT code, 10 runs (73 to 91 atoms): 36 to 244 s each on 16 vCPUs (AMD EPYC, Intel Xeon).", "rev-vdW-DF2 single point on a slab in our DFT code, with a search for lower electronic states, 4 runs (73 to 91 atoms): 22 to 1,378 s each on 16 vCPUs (AMD EPYC, Intel Xeon).", "a search for a fragment's poses with the learned potential PET-MAD (82 atoms): 211 s on 16 vCPUs (AMD EPYC).", "a search for a fragment's poses among spectators with the learned potential PET-MAD (91 atoms): 222 s on 16 vCPUs (AMD EPYC).", "r²SCAN+rVV10 single point on a slab in our DFT code, with a search for lower electronic states, 2 runs (73 to 91 atoms): 98 to 195 s each on 16 vCPUs (AMD EPYC).", "optB88-vdW single point on a slab in our DFT code, with a search for lower electronic states, 2 runs (73 to 91 atoms): 59 to 74 s each on 16 vCPUs (AMD EPYC).", "RPBE single point on a slab in our DFT code, with a search for lower electronic states, 2 runs (73 to 91 atoms): 39 to 50 s each on 16 vCPUs (AMD EPYC).", "rev-vdW-DF2 force constants of an adsorbate by finite differences in our DFT code, 3 runs (91 atoms): 836 to 1,729 s each on 16 vCPUs (Intel Xeon)."]}